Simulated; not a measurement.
{"material": "Ag(001) on MgTiO₃(10−14) (ilmenite structure)", "family": "metal films on oxides and halides", "design": {"metal": "Ag(001)", "substrate": "MgTiO3(10-14)"}, "interface": "Ag(001) on MgTiO₃(10−14) (ilmenite structure)", "metal_structure": "fcc", "model": "A clean film on a clean face, at 0 K. It is strained to a common cell with at least six of its atoms to a layer, and never to a smaller one or a multiple of that, even where the two lattices match, so it usually meets the face at many different sites. The work of adhesion is the work to part them, or twice the metal's surface energy if that is less. The contact angle follows from it by the Young–Dupré equation.", "method": "r²SCAN+rVV10 with PAW at 450 eV, in the DFT code. The learned potential PET-MAD searched for the face's reconstruction and the film's placing, and DFT relaxed the lowest that it found, with the ceramic's lower half held and the film's outer layers rigid. There is no dipole correction. Each material's crystal and surface energy, and an insulator's band edges, were calculated once beforehand, and aren't among this design's timed runs.", "check_against_measurements": {"summary": "The work of adhesion was compared with published wetting, mostly read at second hand (Harding 1970, Ogino 1973, Li 1992, Gladkikh 2015, and others). Nearly all is of liquid drops, whose works were divided by 0.78, the median ratio of the liquids' measured tensions to the calculated surface energies. On 46 pairs, changes were 0.73 J/m² off, against 0.84 for predicting none, but changes of substrate alone were no better than predicting none, and Fe, Co and Ni on silica came out about 1 J/m² too low. So the least change is supported only for a change of metal. A single contact angle, fitted to all pairs, does better, at 0.60. Pairs that reacted in the laboratory were left out, though some are allowed here, such as Ti on MgO. The angle was not scored, and the height and the barrier are unchecked. Three pairs that were found later, on Y₂O₃ and BaTiO₃, were missed by 0.4 to 0.6 J/m², and leave those figures nearly as they are. Only 16 of the listed crystals were compared, so the rest are unchecked, as are films of Sb, Bi and compounds.", "properties": {"work of adhesion": {"bar": "missed, with an error in a change of 0.73 J/m² where at most 0.45 was allowed, and 73% of signs right where 80% were needed", "least_change_taken_as_resolved": "0.8 J/m²"}}, "failed": {"a work of adhesion's change between two substrates": "an error in a change of 0.68 J/m², against a bar of 0.45 and 0.60 for predicting no change"}}, "warnings": ["There is no Hubbard U, and no spin unless the metal is a magnet, so electrons that pass to the oxide's cations are poorly described."], "work_of_adhesion_J_per_m2": 0.78, "work_to_part_J_per_m2": 0.78, "work_to_part_before_sides_relax_J_per_m2": 0.91, "work_to_part_by_PET_MAD_J_per_m2": 0.43, "given_back_as_sides_relax_J_per_m2": {"film": 0.02, "ceramic": 0.11}, "contact_angle_degrees": 114, "metal_surface_energy_J_per_m2": 1.29, "ceramic_surface_energy_mean_of_both_faces_J_per_m2": 1.35, "first_layer_above_highest_ceramic_atom_angstrom": 1.78, "first_layer_to_nearest_ceramic_atom": {"Ag–O": {"least_angstrom": 2.4, "mean_angstrom": 2.73, "film_atoms": 9, "film_atoms_near_the_least": 7, "near_means_within_angstrom": 0.35}, "Ag–Mg": {"least_angstrom": 3.12, "mean_angstrom": 3.5, "film_atoms": 9, "film_atoms_near_the_least": 4, "near_means_within_angstrom": 0.35}, "Ag–Ti": {"least_angstrom": 3.2, "mean_angstrom": 3.57, "film_atoms": 9, "film_atoms_near_the_least": 6, "near_means_within_angstrom": 0.35}}, "in_the_top_angstrom_of_a_cell_of_the_bare_face": "3 O and 1 Ti", "area_angstrom2": 74.9, "film_principal_strains": [0.0431, -0.039], "angle_as_laid_between_film_shortest_in_plane_bond_and_face_shortest_repeat_degrees": 36.4, "k_mesh": [3, 3, 1], "electron_barrier_with_HSE06_edges_eV": 1.08, "ceramic_HSE06_gap_on_its_mesh_eV": 5.34, "barrier_range_over_the_middle_atoms_eV": 0.19, "barrier_definition": "The bulk's HSE06 conduction edge, lined up on the electrostatic potential at the slab's middle atoms, less the slab's r²SCAN+rVV10 Fermi level. The range is the span of those atoms' line-ups. That span is between single sites of a thin, relaxed slab, and isn't the mean's error. In 173 test designs the innermost atoms alone moved the mean by at most about 0.25 eV.", "bulk_HSE06_and_r2SCAN_edges_seconds_on_16_CPUs": 20, "crystals": ["MgTiO₃ is indexed in R-3, with a = 5.043 Å, c = 13.833 Å, as DFT relaxed it. It started from the Crystallography Open Database's entry 9003758, which PET-MAD relaxed first."], "structure_relaxed_by_PET_MAD": {"cell_angstrom": [[-3.312, 8.345, 0.0], [-8.978, 0.0, 0.0], [0.0, 0.0, 29.515]], "elements": ["O", "O", "O", "O", "O", "O", "Mg", "Mg", "Ti", "Ti", "Ti", "Ti", "Mg", "Mg", "O", "O", "O", "O", "O", "O", "O", "O", "O", "O", "O", "O", "Mg", "Mg", "Ti", "Ti", "Ti", "Ti", "Mg", "Mg", "O", "O", "O", "O", "O", "O", "O", "O", "O", "O", "O", "O", "Mg", "Mg", "Ti", "Ti", "Ti", "Ti", "Mg", "Mg", "O", "O", "O", "O", "O", "O", "O", "O", "O", "O", "O", "O", "Mg", "Mg", "Ti", "Ti", "Ti", "Ti", "Mg", "Mg", "O", "O", "O", "O", "O", "O", "Ag", "Ag", "Ag", "Ag", "Ag", "Ag", "Ag", "Ag", "Ag", "Ag", "Ag", "Ag", "Ag", "Ag", "Ag", "Ag", "Ag", "Ag", "Ag", "Ag", "Ag", "Ag", "Ag", "Ag", "Ag", "Ag", "Ag", "Ag", "Ag", "Ag", "Ag", "Ag", "Ag", "Ag", "Ag", "Ag"], "positions_angstrom": [[-9.912, 2.451, 5.5], [-7.08, 6.624, 5.5], [-3.63, 3.218, 6.184], [-9.776, 7.39, 6.184], [-7.519, 4.124, 6.15], [-4.686, 8.296, 6.15], [-5.586, 3.898, 6.618], [-11.731, 8.07, 6.618], [-2.428, 1.843, 6.478], [-8.574, 6.015, 6.478], [-8.815, 3.041, 6.797], [-5.982, 7.214, 6.797], [-2.908, 4.89, 7.056], [-5.741, 0.718, 7.056], [-9.894, 4.713, 7.119], [-3.748, 0.54, 7.119], [-4.874, 5.633, 7.176], [-7.707, 1.461, 7.176], [-1.518, 2.239, 8.0], [-7.664, 6.412, 8.0], [-2.752, 6.767, 8.139], [-5.585, 2.595, 8.139], [-8.263, 3.43, 8.873], [-5.43, 7.602, 8.873], [-3.309, 4.28, 8.94], [-6.142, 0.107, 8.94], [-10.276, 3.95, 9.203], [-7.443, 8.123, 9.203], [-4.438, 6.082, 9.178], [-7.271, 1.909, 9.178], [-4.57, 3.1, 9.631], [-10.715, 7.272, 9.631], [-1.51, 1.04, 9.638], [-7.656, 5.212, 9.638], [-5.668, 4.873, 9.895], [-8.5, 0.7, 9.895], [-9.699, 5.748, 9.95], [-3.553, 1.576, 9.95], [-3.394, 6.539, 10.678], [-6.227, 2.367, 10.678], [-1.357, 2.782, 10.856], [-7.502, 6.955, 10.856], [-4.028, 3.562, 11.613], [-10.173, 7.734, 11.613], [-8.068, 4.454, 11.644], [-1.922, 0.278, 11.652], [-6.074, 4.124, 11.861], [-12.22, 8.292, 11.864], [-3.015, 2.039, 11.916], [-9.164, 6.21, 11.913], [-9.316, 3.257, 12.336], [-6.484, 7.425, 12.337], [-3.435, 5.365, 12.316], [-6.27, 1.197, 12.312], [-10.414, 5.025, 12.628], [-4.267, 0.849, 12.628], [-8.302, 1.734, 12.673], [-5.465, 5.904, 12.69], [-1.994, 2.534, 13.432], [-8.13, 6.705, 13.427], [-3.244, 7.093, 13.53], [-6.087, 2.932, 13.523], [-8.826, 3.712, 14.383], [-5.998, 7.872, 14.409], [-3.826, 4.602, 14.411], [-6.661, 0.44, 14.391], [-1.836, 4.362, 14.541], [-4.683, 0.184, 14.526], [-7.781, 2.142, 14.67], [-4.92, 6.322, 14.683], [-5.145, 3.346, 15.008], [-11.264, 7.517, 15.008], [-2.036, 1.294, 15.053], [-8.142, 5.46, 15.041], [-9.019, 0.997, 15.355], [-6.157, 5.176, 15.394], [-10.132, 6.103, 15.335], [-4.032, 1.912, 15.344], [-3.808, 6.862, 16.047], [-6.688, 2.691, 16.041], [-13.106, 8.537, 17.857], [-14.136, 11.238, 17.817], [-16.688, 10.212, 17.827], [-19.36, 9.334, 17.889], [-15.231, 13.861, 17.848], [-17.907, 13.065, 17.918], [-20.543, 12.175, 17.885], [-15.716, 7.485, 17.772], [-21.602, 14.919, 17.781], [-11.186, 7.489, 19.847], [-12.278, 10.278, 19.897], [-14.907, 9.338, 19.894], [-17.535, 8.415, 19.88], [-13.396, 13.085, 19.893], [-16.018, 12.113, 19.883], [-18.627, 11.198, 19.91], [-17.114, 14.932, 19.88], [-19.75, 14.012, 19.896], [-13.043, 8.425, 21.977], [-14.147, 11.207, 21.977], [-16.772, 10.28, 21.977], [-19.397, 9.352, 21.977], [-15.252, 13.988, 21.977], [-17.876, 13.061, 21.977], [-20.501, 12.134, 21.977], [-15.668, 7.498, 21.977], [-21.605, 14.916, 21.977], [-11.179, 7.498, 24.015], [-12.283, 10.279, 24.015], [-14.908, 9.352, 24.015], [-17.532, 8.425, 24.015], [-13.387, 13.061, 24.015], [-16.012, 12.134, 24.015], [-18.636, 11.207, 24.015], [-17.116, 14.916, 24.015], [-19.741, 13.988, 24.015]]}, "structure_relaxed_by_DFT": {"cell_angstrom": [[-3.312, 8.345, 0.0], [-8.978, 0.0, 0.0], [0.0, 0.0, 29.515]], "elements": ["O", "O", "O", "O", "O", "O", "Mg", "Mg", "Ti", "Ti", "Ti", "Ti", "Mg", "Mg", "O", "O", "O", "O", "O", "O", "O", "O", "O", "O", "O", "O", "Mg", "Mg", "Ti", "Ti", "Ti", "Ti", "Mg", "Mg", "O", "O", "O", "O", "O", "O", "O", "O", "O", "O", "O", "O", "Mg", "Mg", "Ti", "Ti", "Ti", "Ti", "Mg", "Mg", "O", "O", "O", "O", "O", "O", "O", "O", "O", "O", "O", "O", "Mg", "Mg", "Ti", "Ti", "Ti", "Ti", "Mg", "Mg", "O", "O", "O", "O", "O", "O", "Ag", "Ag", "Ag", "Ag", "Ag", "Ag", "Ag", "Ag", "Ag", "Ag", "Ag", "Ag", "Ag", "Ag", "Ag", "Ag", "Ag", "Ag", "Ag", "Ag", "Ag", "Ag", "Ag", "Ag", "Ag", "Ag", "Ag", "Ag", "Ag", "Ag", "Ag", "Ag", "Ag", "Ag", "Ag", "Ag"], "positions_angstrom": [[-9.912, 2.451, 5.5], [-7.08, 6.624, 5.5], [-3.63, 3.218, 6.184], [-9.776, 7.39, 6.184], [-7.519, 4.124, 6.15], [-4.686, 8.296, 6.15], [-5.586, 3.898, 6.618], [-11.731, 8.07, 6.618], [-2.428, 1.843, 6.478], [-8.574, 6.015, 6.478], [-8.815, 3.041, 6.797], [-5.982, 7.214, 6.797], [-2.908, 4.89, 7.056], [-5.741, 0.718, 7.056], [-9.894, 4.713, 7.119], [-3.748, 0.54, 7.119], [-4.874, 5.633, 7.176], [-7.707, 1.461, 7.176], [-1.518, 2.239, 8.0], [-7.664, 6.412, 8.0], [-2.752, 6.767, 8.139], [-5.585, 2.595, 8.139], [-8.263, 3.43, 8.873], [-5.43, 7.602, 8.873], [-3.309, 4.28, 8.94], [-6.142, 0.107, 8.94], [-10.276, 3.95, 9.203], [-7.443, 8.123, 9.203], [-4.438, 6.082, 9.178], [-7.271, 1.909, 9.178], [-4.57, 3.1, 9.631], [-10.715, 7.272, 9.631], [-1.51, 1.04, 9.638], [-7.656, 5.212, 9.638], [-5.668, 4.873, 9.895], [-8.5, 0.7, 9.895], [-9.699, 5.748, 9.95], [-3.553, 1.576, 9.95], [-3.394, 6.539, 10.678], [-6.227, 2.367, 10.678], [-1.357, 2.782, 10.856], [-7.502, 6.955, 10.856], [-4.029, 3.568, 11.587], [-10.171, 7.741, 11.587], [-8.067, 4.455, 11.619], [-1.921, 0.28, 11.625], [-6.076, 4.124, 11.879], [-12.221, 8.293, 11.882], [-3.006, 2.044, 11.927], [-9.154, 6.216, 11.924], [-9.307, 3.265, 12.349], [-6.475, 7.433, 12.35], [-3.428, 5.358, 12.33], [-6.263, 1.193, 12.327], [-10.411, 5.03, 12.622], [-4.265, 0.854, 12.623], [-8.3, 1.736, 12.644], [-5.465, 5.906, 12.663], [-1.997, 2.531, 13.425], [-8.13, 6.7, 13.421], [-3.242, 7.097, 13.511], [-6.088, 2.94, 13.513], [-8.817, 3.715, 14.336], [-5.985, 7.88, 14.363], [-3.83, 4.604, 14.36], [-6.66, 0.444, 14.344], [-1.836, 4.363, 14.564], [-4.682, 0.185, 14.542], [-7.77, 2.131, 14.649], [-4.906, 6.314, 14.66], [-5.147, 3.352, 15.012], [-11.262, 7.522, 15.002], [-2.035, 1.294, 15.068], [-8.14, 5.451, 15.05], [-9.012, 0.997, 15.338], [-6.147, 5.187, 15.393], [-10.131, 6.113, 15.308], [-4.041, 1.92, 15.323], [-3.802, 6.851, 16.019], [-6.702, 2.684, 16.02], [-13.106, 8.532, 17.812], [-14.134, 11.243, 17.737], [-16.697, 10.245, 17.795], [-19.343, 9.296, 17.832], [-15.231, 13.869, 17.822], [-17.904, 13.079, 17.863], [-20.542, 12.187, 17.828], [-15.72, 7.53, 17.783], [-21.591, 14.92, 17.728], [-11.187, 7.492, 19.802], [-12.27, 10.282, 19.838], [-14.898, 9.353, 19.838], [-17.539, 8.424, 19.839], [-13.394, 13.072, 19.836], [-16.028, 12.126, 19.835], [-18.63, 11.2, 19.838], [-17.117, 14.937, 19.833], [-19.748, 13.996, 19.84], [-13.045, 8.426, 21.892], [-14.149, 11.208, 21.892], [-16.774, 10.281, 21.892], [-19.399, 9.354, 21.892], [-15.254, 13.99, 21.892], [-17.878, 13.062, 21.892], [-20.503, 12.135, 21.892], [-15.67, 7.499, 21.892], [-21.607, 14.917, 21.892], [-11.181, 7.499, 23.93], [-12.285, 10.281, 23.93], [-14.91, 9.354, 23.93], [-17.534, 8.426, 23.93], [-13.389, 13.062, 23.93], [-16.014, 12.135, 23.93], [-18.638, 11.208, 23.93], [-17.118, 14.917, 23.93], [-19.743, 13.99, 23.93]]}, "run_times": ["search of a film's placings with PET-MAD (116 atoms): 61 s on 16 vCPUs (AMD EPYC).", "r²SCAN+rVV10 relaxation of a slab, 5 runs (36 to 116 atoms): 25 to 223 s each on 16 vCPUs (AMD EPYC, Intel Xeon).", "r²SCAN+rVV10 levels of a slab (116 atoms): 109 s on 16 vCPUs (Intel Xeon)."]}